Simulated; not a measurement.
{"formula": "SnNb(PO4)3", "space_group": "R3c", "property": "surface energy and band edges", "of": {"face": "(1 1 -2 0)", "termination": "4 O, with P at 0.87 Å and 2 P at 1.50 Å beneath it as cut"}, "method": {"name": "r²SCAN on a slab, with HSE06 for the band edges that are marked so", "program": "dft", "known_error": "In our tests on ten faces, ionisation energies were on average 0.4 eV off in HSE06 and 0.8 in r²SCAN, and up to 1.1 and 1.7 too low (MgO), and seven faces' affinities 0.3 and 0.4 eV off on average, and up to 0.9 and 1.2; the surface energy is untested."}, "notes": ["The band edges are the crystal's own, and leave out the face's states in the gap.", "The cut isn't flat, but goes round some atoms.", "The cut breaks 3.6 Nb–O (1.94 to 2.00 Å) and 3.6 Sn–O (2.01 Å) bonds per nm², for the two new faces together.", "The slab is bare and stoichiometric. A learned potential (PET-OMat) chose its cut and starting positions, from which r²SCAN relaxed it, with its middle held. A reconstruction may have been missed.", "The values leave out spin–orbit coupling.", "The remaining notes are on the crystal's structure and ground state.", "In a wide-gap oxide of Ti, V, Nb, Ta, Mo or W, the gap in r²SCAN is typically 0 to 15% below the measured edge of absorption, by our tests."], "caution": "Some of these results are doubtful; see the notes after them.", "values": {"surface_energy_J_per_m2": 1.37, "ionisation_energy_eV": 10.81, "electron_affinity_eV": 7.21, "ionisation_energy_hse06_eV": 11.81, "electron_affinity_hse06_eV": 7.1, "gap_at_face_eV": 0.89, "filled_surface_states_above_valence_top_eV": 2.72, "tensile_surface_stress_averaged_over_directions_N_per_m": 1.1, "outer_atoms_move_out_from_slab_middle_A": {"O": {"least": -0.81, "greatest": 0.44}}}, "structure": {"cell": {"a": 8.679, "c": 22.461}, "sites": [["Sn", "6a", 0, 0, -0.0006], ["Nb", "6a", 0, 0, 0.2125], ["P", "18b", 0.0028, 0.2862, 0.1044], ["O", "18b", 0.0368, 0.2013, 0.7609], ["O", "18b", 0.0392, 0.209, 0.0493], ["O", "18b", 0.1575, 0.4716, 0.1132], ["O", "18b", 0.1666, 0.4689, 0.8259]], "relaxed_in": "r²SCAN", "starting_structure": "a calculated one from the Materials Project", "slab": {"atoms": 170, "thickness_A": 21.7, "surface_cell": {"a": 9.01, "b": 12.51, "gamma": 87.0}}}, "ground_state": {"method": "r²SCAN", "program": "dft", "energy_above_hull_meV_per_atom": 0, "magnetic_order": "none"}, "notes_on_the_results": {"notes": ["Relaxing moves O atoms by up to 1.1 Å, so the values are of a face that has rearranged, and may no longer end as it was cut.", "The surface stress isn't converged with thickness: a thinner slab gives 1.4 N/m."]}, "run_times": {"this_property": ["The learned potential PET-OMat, first guess at the structure, which DFT may not use (34 atoms): 11 s on 4 vCPUs (AMD EPYC).", "The learned potential PET-OMat, screening and relaxations of candidate slabs, 6 runs: from 3.8 min (at most 128 atoms, 1 face) to 17 min (at most 200 atoms, 5 faces) on 16 vCPUs (AMD EPYC), summing to 61 min.", "r²SCAN single point, 22 runs: from 14 s (34 atoms, 42 k-points) to 10 min (170 atoms, 24 k-points, cell with vacuum) on 16 vCPUs, summing to 64 min.", "r²SCAN single point, 3 runs (34 atoms, 36 k-points): 45 s to 1.7 min each on 4 vCPUs (Intel Xeon), summing to 3.8 min.", "r²SCAN relaxation in a fixed cell, 5 runs (cell with vacuum): from 44 s (68 atoms, 4 k-points, 10 steps) to 5.7 min (102 atoms, 20 k-points, 12 steps) on 16 vCPUs (AMD EPYC), summing to 13 min.", "HSE06 single point, 3 runs: from 23 s (34 atoms, 16 k-points) to 3.7 min (68 atoms, 9 k-points, cell with vacuum) on 16 vCPUs (AMD EPYC), summing to 7.7 min.", "r²SCAN single point with band energies (34 atoms, 16 k-points, bands at 1 k-point): 12 s on 4 vCPUs (Intel Xeon).", "r²SCAN single point with band energies (170 atoms, 12 k-points, bands at 14 k-points, cell with vacuum): 6.2 min on 16 vCPUs (AMD EPYC).", "Together these used 41 vCPU-hours.", "These runs were for 6 cuts of its faces together."]}}